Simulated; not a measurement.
{"formula": "Cs2AgBiCl6", "space_group": "Fm-3m", "property": "the elastic constants, and the bulk, shear and Young's moduli, in HSE06", "method": {"name": "small strains in HSE06, starting from the crystal as relaxed in HSE06", "program": "dft", "run_in": "HSE06", "as_run": ["The DFT code strained the relaxed crystal in HSE06. Its stresses are corrected for a coarse k-mesh by runs of r²SCAN."], "in_general": "The crystal is relaxed in HSE06, with D3 dispersion if its ground state is in HSE06+D3 or has layers, chains or molecules, and strained slightly along each independent direction, in its magnetic order. Each cell's atoms are relaxed on a coarse k-mesh, and r²SCAN's change of stress on a fine one corrects for that, except in magnetic, correlated or nearly gapless insulators. The moduli are Hill's means at 0 K. The DFT code relaxes the crystal and each strained cell's atoms, and gives the stresses. Our own scripts combine them and fit the constants."}, "notes": ["The DFT code strained the relaxed crystal in HSE06. Its stresses are corrected for a coarse k-mesh by runs of r²SCAN."], "structure": {"cell": {"a": 10.893}, "sites": [["Cs", "8c", 0.25, 0.25, 0.25], ["Ag", "4a", 0, 0, 0], ["Bi", "4b", 0.5, 0.5, 0.5], ["Cl", "24e", 0.2519, 0, 0]], "relaxed_in": "HSE06", "starting_structure": "a measured one from the Crystallography Open Database"}, "values": {"bulk_modulus_in_HSE06_in_GPa": 24, "shear_modulus_in_HSE06_in_GPa": 8, "Young's_modulus_in_HSE06_in_GPa": 23}, "notes_on_the_results": {"notes": ["Elastic constants in GPa (atoms relaxed under strains of about 1%): C₁₁ = 36.5, C₁₂ = 18.0, C₄₄ = 7.8.", "A polycrystal, by Hill's mean: bulk modulus 24.1 GPa, shear modulus 8.4 GPa, Young's modulus 22.5 GPa, Poisson's ratio 0.34.", "Held at the hybrid's lattice and not its own, and with its atoms relaxed, r²SCAN gives a bulk modulus of 24.8 GPa and a shear modulus of 9.3 GPa."]}, "run_times": {"this_calculation": ["r²SCAN relaxation in a fixed cell for the elastic constants, 3 runs (10 atoms, 4×4×4 k-mesh): from 22 s (3 steps) to 63 s (5 steps) on 4 vCPUs (Intel Xeon), summing to 2.5 min.", "HSE06 relaxation in a fixed cell for the elastic constants, 2 runs (10 atoms, 16 k-points): 30 s (2 steps) and 41 s (4 steps) on 16 vCPUs (AMD EPYC).", "r²SCAN single point for the elastic constants, 4 runs (10 atoms): from 5 s (16 k-points) to 10 s (4×4×4 k-mesh) on 4 vCPUs (Intel Xeon), summing to 29 s.", "Together these used 31 vCPU-minutes."]}}